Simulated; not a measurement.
{"formula": "BaGaF5", "space_group": "P2_12_12_1", "property": "Bader charges", "method": {"name": "r²SCAN, with Bader's analysis of the density", "program": "our DFT code", "known_error": "In our tests on over 100 crystals, our DFT code's and VASP's mean charges of an element differed by 0.01 e in the median, and by about 0.3 e at most, in perchlorates, where our DFT code's match a calculation with all the electrons."}, "notes": ["A Bader charge is not an oxidation state: in a salt it's usually smaller, and in an alloy it also counts how the atoms share the space.", "Our own script averages the atoms' charges, and gives any maximum of the density on a bond between two like atoms of a non-metal or metalloid to those atoms.", "The remaining notes are on the crystal's structure and ground state.", "The gap of a halide in r²SCAN is typically 25 to 35% too narrow, by our tests."], "caution": "The crystal's structure or ground state is in some doubt; see the notes after the results.", "structure": {"cell": {"a": 4.93, "b": 5.679, "c": 13.933}, "sites": [["Ba", "4a", 0.2243, 0.1561, 0.1586], ["Ga", "4a", 0.1802, 0.1428, 0.4152], ["F", "4a", 0.0158, 0.8619, 0.002], ["F", "4a", 0.0356, 0.8945, 0.4846], ["F", "4a", 0.1189, 0.648, 0.1701], ["F", "4a", 0.1612, 0.0731, 0.8295], ["F", "4a", 0.1905, 0.6018, 0.8447]], "relaxed_in": "r²SCAN", "starting_structure": "a measured one from the Crystallography Open Database"}, "values": {"mean_charges_e": {"Ba": 1.77, "Ga": 2.19, "F": -0.79}, "mean_basin_volumes_Å3": {"Ba": 23.1, "Ga": 6.4, "F": 13.6}}, "ground_state": {"method": "r²SCAN", "program": "our DFT code", "energy_above_hull_meV_per_atom": 0, "magnetic_order": "none"}, "notes_on_the_results": {"notes": ["The remaining notes are on the crystal's structure and ground state.", "Learned potentials relaxed some other structures of this formula and put them higher, and DFT didn't calculate them, so one may still be lower."]}, "run_times": {"this_property": ["Our DFT code, r²SCAN single point with Bader charges (28 atoms, 100 k-points): 16 s on 16 vCPUs (AMD EPYC)."]}}